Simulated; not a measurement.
{"formula": "Ag2Te", "space_group": "P-3m1", "property": "effective masses", "method": {"name": "r²SCAN+rVV10 without spin–orbit coupling or phonons, as the bare bands' conductivity masses, averaged over each edge's carriers at 300 K", "program": "The DFT code and BoltzTraP2 26.3.1"}, "notes": ["A carrier's mass is the harmonic mean over directions.", "The distance to the next band is the least at one k-point, among the states within 0.1 eV of the edge.", "Spin–orbit coupling on its heavy atoms can change the masses markedly.", "The remaining notes are on the crystal's structure and ground state.", "r²SCAN+rVV10 puts Cu's and Ag's filled d levels too high, so such a compound's gap is typically 0.6 to 1.1 eV too narrow, and can close.", "With spin–orbit coupling a gap in r²SCAN+rVV10 is usually too narrow, so it needn't be nearer the real one than the gap without."], "caution": "Some of these results are doubtful; see the notes after them.", "values": {"electron_mass_mₑ": 0.054, "electron_masses_by_direction_mₑ": {"in the ab plane": 0.039, "along c": 0.24}, "electron_density_of_states_mass_mₑ": 0.056, "effective_density_of_conduction_states_at_300_K_per_cm3": 3.3e+17, "conduction_bottom_at": "Γ", "distance_to_the_next_conduction_band_eV": 1.3, "hole_mass_mₑ": 0.66, "hole_masses_by_direction_mₑ": {"in the ab plane": 0.46, "along c": 3.8}, "hole_density_of_states_mass_mₑ": 2.1, "effective_density_of_valence_states_at_300_K_per_cm3": 7.5e+19, "valence_top_at": "Γ", "distance_to_the_next_valence_band_eV": 0.0}, "measured": ["Measured on Ag2Te (β, Fm-3m): electron mass 0.11 m_e.", "Measured on Ag2Te (β, Fm-3m): hole mass 1.5 m_e."], "structure": {"cell": {"a": 4.694, "c": 7.403}, "sites": [["Ag", "2c", 0, 0, 0.2078], ["Ag", "2d", "1/3", "2/3", 0.0799], ["Te", "2d", "1/3", "2/3", 0.6963]], "relaxed_in": "r²SCAN+rVV10", "starting_structure": "a calculated one from the Alexandria database"}, "ground_state": {"method": "r²SCAN+rVV10", "program": "dft", "energy_above_hull_meV_per_atom": 15, "magnetic_order": "none"}, "notes_on_the_results": {"notes": ["Two bands meet at the valence top, to within 5 meV.", "Spin–orbit coupling may invert these bands, which would make these masses false.", "The gap of these bands, 0.11 eV, is well under HSE06's with spin–orbit coupling, 0.29, so a light band's mass is probably too light.", "The interpolation failed our checks on a uniform k-mesh of 360 points, so these masses are from one of 1,024, with any finer points near the band edges.", "A check of the slopes at some points suggests that the interpolation makes the electrons about 9% too heavy.", "The remaining notes are on the crystal's structure and ground state.", "The crystal's relaxation began in space group C2/m with 6 atoms in the primitive cell, and ended within 0.03 Å of the higher symmetry of space group P-3m1.", "The crystal lies 15 meV per atom above another structure of this formula, a measured one (COD 2001429) in space group P2_1/c."], "on_the_method": {"known_error": "Spin–orbit coupling takes much of this crystal's gap, so these masses can be far off, which our tests don't cover."}}, "run_times": {"this_property": ["r²SCAN+rVV10 single point with band energies (6 atoms, 180 k-points, bands at 105 k-points): 17 s on 4 vCPUs (AMD EPYC).", "r²SCAN+rVV10 single point with band energies, 9 runs (6 atoms, 180 k-points): from 7 s (bands at 260 k-points) to 13 s (bands at 748 k-points) on 16 vCPUs (AMD EPYC), summing to 90 s.", "BoltzTraP2, band interpolation and Boltzmann transport (6 atoms, 5 bands, 628 irreducible k-points): 7 s on 4 vCPUs (AMD EPYC).", "BoltzTraP2, band interpolation and Boltzmann transport (6 atoms, 5 bands, 1,689 irreducible k-points): 28 s on 32 vCPUs (AMD EPYC).", "Together these used 41 vCPU-minutes."]}}